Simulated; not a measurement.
{"formula": "FeNi2Pd5", "space_group": "Pbam", "property": "electric field gradients and quadrupole couplings", "method": {"name": "r²SCAN", "program": "our DFT code", "known_error": "In our tests on 74 crystals, none a known magnet or with a U, 83 quadrupole couplings lay typically 10% from the measured ones, but small ones can be far off, and in four salts with nearly degenerate d orbitals Fe's Mössbauer splittings were mostly 1.6 to 3 times too large."}, "notes": ["The gradients are for atoms at rest. Vzz is the tensor's principal value of largest size. A coupling is the size of eQVzz/h, for the isotope's tabulated quadrupole moment Q (Stone, IAEA, INDC(NDS)-0833, 2021). A site's number counts its element's sites in the structure's order.", "The gradient at Ni is less sure than the known error says. In our repeats of gradients over 0.3 × 10²¹ V/m² that passed our other checks, our DFT code's and VASP's sizes differed by over a quarter at 17 of 48 sites of Ni and 12 of 44 of Ir, against 4% of all others.", "The gradients are those of the magnetic state, whose order, uneven filling of the orbitals or slight distortion can give a site a gradient or an asymmetry that the structure's symmetry forbids. Where it makes a site's atoms differ, the largest is given. An NQR line leaves out the hyperfine field of that order, which would split it.", "The remaining notes are on the crystal's structure and ground state.", "r²SCAN puts the magnetic metals Cr, Fe and Co too low in energy beside many of their compounds, so one that has been made can seem unstable, most of all where that element is among its competing phases.", "r²SCAN can give a metal moments that are too large, or that the real one lacks, and can choose the wrong order."], "caution": "Some of these results are doubtful; see the notes after them.", "structure": {"cell": {"a": 5.333, "b": 10.682, "c": 3.837}, "sites": [["Fe", "2a", 0, 0, 0], ["Ni", "4h", 0.2369, 0.375, 0.5], ["Pd", "2c", 0, 0.5, 0], ["Pd", "4g", 0.0275, 0.7574, 0], ["Pd", "4h", 0.2292, 0.1183, 0.5]], "relaxed_in": "r²SCAN", "starting_structure": "a calculated one from the Alexandria database"}, "values": {"sites": {"Fe": {"Vzz_1e21_V_per_m2": -1.88, "asymmetry": 0.47}, "Ni": {"Vzz_1e21_V_per_m2": 2.85, "asymmetry": 0.69, "Vzz_axis": "at 59° to its shortest bond (to Pd)", "isotope": "61Ni", "quadrupole_coupling_size_MHz": 11.2, "highest_NQR_line_MHz": 6.01}, "Pd1": {"Vzz_1e21_V_per_m2": 2.92, "asymmetry": 0.4, "isotope": "105Pd", "quadrupole_coupling_size_MHz": 46.6, "highest_NQR_line_MHz": 13.6}, "Pd2": {"Vzz_1e21_V_per_m2": -1.77, "asymmetry": 0.09, "isotope": "105Pd", "quadrupole_coupling_size_MHz": 28.2, "highest_NQR_line_MHz": 8.44}, "Pd3": {"Vzz_1e21_V_per_m2": 1.78, "asymmetry": 0.57, "isotope": "105Pd", "quadrupole_coupling_size_MHz": 28.4, "highest_NQR_line_MHz": 8.08}}}, "ground_state": {"method": "r²SCAN", "program": "our DFT code", "energy_above_hull_meV_per_atom": 44, "magnetic_order": "ferromagnetic"}, "notes_on_the_results": {"notes": ["By Löwdin's projections, Ni's d orbitals hold 8.74 electrons, and dxy + dx²−y² − (dxz + dyz)/2 − dz² is +0.12, with z along the axis of Vzz. These counts move charge from anions to cations, so they compare only between sites with like neighbours, and to about 0.03 electron. A positive imbalance makes Vzz more positive, but uneven p orbitals, which aren't counted, often outweigh it.", "The gradient at Pd1, Pd2 and Pd3 is what is left of large parts that cancel. In our repeats of gradients over 0.3 × 10²¹ V/m² that passed our other checks, our DFT code's and VASP's sizes differed by over a quarter at 3 of 36 sites of Pd and 12 of 55 of Pt.", "At Fe, Pd1, Pd2 and Pd3, a coarser mesh of k-points may change the gradient by up to a quarter, or by 0.04 × 10²¹ V/m² where it is small."]}, "run_times": {"this_property": ["Our DFT code, r²SCAN single point with electric field gradients, 2 runs (16 atoms, spin-polarised): 2.2 min (420 k-points) and 4.5 min (840 k-points) on 16 vCPUs (Intel Xeon).", "Our DFT code, r²SCAN single point (16 atoms, 420 k-points, spin-polarised): 64 s on 16 vCPUs (AMD EPYC).", "Together these used 2.1 vCPU-hours."]}}